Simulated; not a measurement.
{"formula": "AgCuRuO4", "space_group": "Imma", "property": "magnetic ground state among collinear orders", "method": {"name": "r²SCAN", "program": "dft", "known_error": "On oxides and halides that come out as metals without a U in our tests, it told rightly whether a magnet has a net moment or is an antiferromagnet in 25 of 44, and gave moments to 32 of 38 that have no magnetic order. Its competing phases and elements may have used any of our builds. Put on one zero, their energies agreed within 0.13 meV per atom in nine of ten, but about one magnetic run in fifty ended in another state."}, "notes": ["The moments are spins alone, and a site's is that within a sphere whose radius is about 0.4 of its atom's shortest bond. That holds only a third to three quarters of a 4d or 5d ion's spin.", "A label such as O1 counts that element's sites, in the structure's order.", "r²SCAN binds monovalent Cu in oxides too weakly against divalent Cu and the metal, by about 0.1 eV for each Cu atom in our test against measurement. So it makes Cu₂O unstable against CuO and Cu, though the real one is stable.", "Without a U, r²SCAN can turn an insulating oxide or halide with moments into a metal.", "r²SCAN can give a metal moments that are too large, or that the real one lacks, and can choose the wrong order."], "caution": "Some of these results are doubtful; see the notes after them.", "values": {"magnetic_order": "ferrimagnetic", "kind_of_order_is_decided_in_this_method": true, "net_moment_μB_per_formula_unit": 2.0, "magnetisation_T": 0.28, "site_moments_μB": {"Ag": 0.08, "Cu": -0.46, "Ru": 1.43, "O1": -0.03, "O2": 0.23}, "spin_polarisation_at_fermi_level_percent": -57, "whole_band_gap_of_the_insulating_spin_eV": 0.86, "list_of_orders": [{"order": "parallel spins on Ru with Cu opposed", "energy_meV_per_magnetic_atom": 0}, {"order": "spins opposed in half of the Cu–Cu pairs at 2.81 Å, half of the Ru–Ru pairs at 3.00 Å and 3/4 of the Cu–Ru pairs at 3.25 Å", "energy_meV_per_magnetic_atom": 43}, {"order": "spins opposed in half of the Cu–Cu pairs at 2.81 Å, none of the Ru–Ru pairs at 3.00 Å and 3/4 of the Cu–Ru pairs at 3.25 Å", "energy_meV_per_magnetic_atom": 47}, {"order": "spins opposed in all of the Cu–Cu pairs at 2.81 Å, none of the Ru–Ru pairs at 3.00 Å and half of the Cu–Ru pairs at 3.25 Å", "energy_meV_per_magnetic_atom": 89}]}, "structure": {"cell": {"a": 5.613, "b": 6.009, "c": 10.046}, "sites": [["Ag", "4e", 0, 0.25, 0.6692], ["Cu", "4c", 0.25, 0.25, 0.25], ["Ru", "4a", 0, 0, 0], ["O", "8h", 0, 0.0437, 0.1957], ["O", "8i", 0.2256, 0.25, 0.9908]], "relaxed_in": "r²SCAN", "starting_structure": "a calculated one from the Alexandria database"}, "ground_state": {"method": "r²SCAN", "program": "dft", "energy_above_hull_meV_per_atom": 33}, "notes_on_the_results": {"notes": ["By their coarse meshes of k-points, the list's energies can be several meV off.", "The polarisation is averaged over about 0.1 eV, and is negative since it favours the minority spin.", "This is the lowest state found from 14 collinear starts. The list's distances and energies, per Ru, are from rougher runs with fewer k-points, on the structure relaxed from parallel spins. With the two compared states relaxed and with the full k-points, the best other state whose large spins aren't parallel lies 33 meV per Ru higher. The list leaves out further states, from +173 up.", "It is a half-metal, with its gap in the majority spin. The polarisation's average reaches an edge of that gap, so the polarisation isn't a half-metal's 100% in the other spin, and the crystal may only be near one.", "The ground state leaves out spin–orbit coupling, which is strong on Ru, and can change or remove the moments, and with them the order and any gap."]}}